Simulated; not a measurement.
{"formula": "Ca3Ir2As3", "space_group": "Cmcm", "property": "relaxed structure and formation energy", "method": {"name": "r²SCAN", "program": "dft", "known_error": "On compounds other than oxides and halides in our tests, it missed measured formation enthalpies by 0.06 eV per atom and volumes by 1.6% on average. Its competing phases and elements may have used any of our builds. Put on one zero, their energies agreed within 0.13 meV per atom in nine of ten, but about one magnetic run in fifty ended in another state."}, "notes": ["A learned potential took the relaxation's first steps, and DFT finished it. No distortion of lower symmetry was looked for, except any that an order of spins or orbitals brings, so the crystal may be unstable against one.", "The values with spin–orbit coupling rest on a further run, with no atom moved. All the others leave it out.", "The hull is built from a list of measured and predicted phases of these elements, in the same method. Most of those were relaxed by a learned potential and then loosely by DFT, which in a few left the potential's cell as it was.", "In our tests the cohesive energies of 22 transition metals missed by 0.4 eV per atom on average, and a compound carries its elements' errors in proportion.", "The states at the Fermi level are averaged over about 0.1 eV.", "A label such as Ca1 counts that element's sites, in the structure's order.", "The formation energy is relative to fcc Ca, fcc Ir and black As (not its usual form).", "Our list of phases has no other structure of this formula, so none was compared."], "values": {"formation_energy_eV_per_atom": -0.934, "energy_above_hull_meV_per_atom": 66, "cohesive_energy_eV_per_atom": 4.57, "band_gap_eV": 0.0, "states_at_fermi_level_per_eV_per_atom": 0.46, "unenhanced_sommerfeld_coefficient_mJ_per_K2_per_mol_of_atoms": 1.09, "density_g_per_cm3": 7.29, "volume_Å3_per_atom": 20.77, "magnetic_order": "none", "formation_energy_with_spin_orbit_eV_per_atom": -0.927, "band_gap_with_spin_orbit_eV": 0.0, "states_at_fermi_level_with_spin_orbit_per_eV_per_atom": 0.47, "dimensions_of_bonding": 3, "is_polar": false, "nearest_neighbours_Å": {"Ir–As": 2.44, "Ca–As": 3.01}, "neighbours": {"Ca1": "5 As (2 at 3.01, 2 at 3.06 and 1 at 3.28 Å) and 4 Ir at 3.12 Å [distorted CaAs₅ trigonal bipyramid]", "Ca2": "7 As at 3.06 to 3.39 Å and 4 Ir (1 at 3.08, 2 at 3.16 and 1 at 3.28 Å)", "Ir": "4 As (2 at 2.44, 1 at 2.55 and 1 at 2.59 Å) and 5 Ca (1 at 3.08, 2 at 3.12 and 2 at 3.16 Å)", "As1": "2 Ir at 2.55 Å (114° apart) and 7 Ca (2 at 3.01, 4 at 3.09 and 1 at 3.28 Å)", "As2": "3 Ir (2 at 2.44 and 1 at 2.59 Å) and 6 Ca (3 at 3.06, 1 at 3.17 and 2 at 3.39 Å)"}, "shortest_distances_of_other_pairs_Å": {"Ca–Ca": 3.61, "Ir–Ir": 3.74}, "lowest_mixture_of_other_formulas": [{"formula": "Ca4Ir8As7", "space_group": "P2_1/m", "share_of_atoms": 0.509, "formation_energy_eV_per_atom": -0.728, "structure_is_from": "the Materials Project"}, {"formula": "Ca4As3", "space_group": "Pbam", "share_of_atoms": 0.438, "formation_energy_eV_per_atom": -1.372, "structure_is_from": "the Materials Project"}, {"formula": "CaIr2", "space_group": "P6_3/mmc", "share_of_atoms": 0.054, "formation_energy_eV_per_atom": -0.545, "structure_is_by_analogy": true}], "energy_above_that_mixture_meV_per_atom": 66}, "structure": {"cell": {"a": 4.31, "b": 10.766, "c": 14.321}, "sites": [["Ca", "4c", 0, 0.1368, 0.25], ["Ca", "8f", 0, 0.4172, 0.1096], ["Ir", "8f", 0, 0.2968, 0.6008], ["As", "4c", 0, 0.8324, 0.25], ["As", "8f", 0, 0.1395, 0.0362]], "relaxed_in": "r²SCAN", "before_relaxation": {"source": "a calculated one from the Alexandria database", "space_group": "Cmcm", "cell": {"a": 4.346, "b": 10.789, "c": 14.438}, "sites": [["Ca", "4c", 0, 0.1358, 0.25], ["Ca", "8f", 0, 0.4166, 0.1099], ["Ir", "8f", 0, 0.2973, 0.601], ["As", "4c", 0, 0.832, 0.25], ["As", "8f", 0, 0.1381, 0.0354]]}}, "notes_on_the_results": {"notes": ["Through its 5 As, Ca1 shares faces with 2 Ca, edges with 4 Ca and 4 Ir, and corners with 14 Ca (Ca–As–Ca 91 to 135°) and 4 Ir. Through its 7 As, Ca2 shares faces with 4 Ca and 3 Ir, edges with 7 Ca and 1 Ir, and corners with 10 Ca and 8 Ir. Through its 4 As, Ir shares faces with 3 Ca, edges with 3 Ca and 2 Ir, and corners with 10 Ca and 3 Ir (Ir–As–Ir 114 to 124°).", "No lower state came from starting with parallel or opposed spins."]}, "run_times": {"relaxation_and_ground_state": ["The learned potential PET-MAD, first guess at the structure, which DFT may not use (16 atoms): 22 s on 4 vCPUs (AMD EPYC).", "r²SCAN single point, 2 runs (16 atoms): 19 s (40 k-points, spin-polarised) and 40 s (120 k-points, light settings) on 4 vCPUs.", "r²SCAN single point, 8 runs: from 10 s to 26 s (both of those: 16 atoms, 120 k-points, spin-polarised, light settings) on 16 vCPUs, summing to 2.1 min.", "r²SCAN relaxation, 2 runs (16 atoms): 14 s (120 k-points, 7 steps) and 22 s (288 k-points, 6 steps) on 16 vCPUs (AMD EPYC).", "r²SCAN single point with band energies (16 atoms, 180 k-points, bands at 150 k-points): 19 s on 16 vCPUs (Intel Xeon).", "r²SCAN single point with density of states (16 atoms, 54 k-points, 432-point k-mesh for the density of states): 16 s on 16 vCPUs (AMD EPYC).", "r²SCAN+SOC single point with density of states (16 atoms, 54 k-points, 432-point k-mesh for the density of states): 63 s on 16 vCPUs (AMD EPYC).", "Together these used 75 vCPU-minutes."]}}